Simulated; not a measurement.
{"formula": "C3H9N3O2", "space_group": "P2_12_12_1", "property": "band gap", "method": {"name": "HSE06, without phonons or spin–orbit coupling, but for the values that name the coupling", "program": "dft", "known_error": "In our tests on crystals of molecules or rare-gas atoms, HSE06's gap was 2 to 4.6 eV narrower than our G₀W₀'s and 3.8 narrower than one measured band gap, though 0.3 above one edge of absorption."}, "values": {"band_gap_eV": 6.35, "gap_type": "direct", "valence_top_at": "Γ", "conduction_bottom_at": "Γ", "least_direct_gap_eV": 6.35, "band_gap_with_spin_orbit_eV": 6.35}, "structure": {"cell": {"a": 6.943, "b": 6.588, "c": 11.7}, "sites": [["C", "4a", 0.0334, -0.0035, 0.4012], ["C", "4a", 0.1078, 0.3294, 0.7791], ["C", "4a", 0.1494, 0.9064, 0.9736], ["H", "4a", 0.0347, 0.5749, 0.2617], ["H", "4a", 0.0567, 1.0099, 0.9255], ["H", "4a", 0.087, 0.8862, 0.0583], ["H", "4a", 0.1476, 0.2735, 0.6927], ["H", "4a", 0.1234, 0.9394, 0.5619], ["H", "4a", 0.1529, 0.7595, 0.9305], ["H", "4a", 0.1813, 0.3965, 0.9937], ["H", "4a", 0.2091, 0.1139, 0.2767], ["H", "4a", 0.2323, 0.3826, 0.1405], ["O", "4a", 0.0669, 0.8138, 0.6931], ["O", "4a", 0.2396, 0.4015, 0.8399], ["N", "4a", 0.075, 0.0629, 0.2968], ["N", "4a", 0.1385, 0.4137, 0.0769], ["N", "4a", 0.1583, 0.0125, 0.4871]], "relaxed_in": "r²SCAN+rVV10", "starting_structure": "a calculated one from the Materials Project"}, "ground_state": {"method": "r²SCAN+rVV10", "program": "dft", "energy_above_hull_meV_per_atom": 83, "band_gap_eV": 5.2, "magnetic_order": "none"}, "notes_on_the_results": {"notes": ["Spin–orbit coupling doesn't change the gap in r²SCAN on this structure, and so is taken not to change HSE06's."]}, "run_times": {"this_property": ["HSE06 single point with band energies (68 atoms, 12 k-points, bands at 1 k-point): 2.4 min on 16 vCPUs (AMD EPYC).", "r²SCAN single point (68 atoms, 18 k-points): 46 s on 4 vCPUs (Intel Xeon).", "r²SCAN single point (68 atoms, 72 k-points): 19 s on 16 vCPUs (AMD EPYC).", "r²SCAN single point with band energies, 3 runs (68 atoms, 18 k-points): from 16 s (bands at 9 k-points) to 46 s (bands at 54 k-points) on 16 vCPUs (AMD EPYC), summing to 79 s.", "r²SCAN+SOC single point with band energies (68 atoms, 18 k-points, with a search for the band edges): 25 min on 16 vCPUs (AMD EPYC).", "Together these used 7.9 vCPU-hours.", "Of these, the runs added for a study of the band edges with spin–orbit coupling used 7.2 vCPU-hours."]}}